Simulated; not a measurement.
{"series": "decomposition of an adsorbed fragment, as the strain changes (reaction: PH₂* → PH* + H*; crystal: Ge; face: (001)-2×1; cover of the other sites: none; other atom's group: H; at the two atoms of one dimer (Ge–PH₂ and Ge–H))", "what_changes": "the strain", "about": "These values are gathered from the members' own records, and the series may have further members that aren't given here. A pair of members is compared in the methods that have both. The methods disagree on it if two put it in opposite orders, each by more than any stated margin, and it's otherwise too close to tell if one is within that margin. Signs are counted likewise. A percentage is null where the mean size is within the margin. Agreement between methods doesn't show that they're right.", "quantities": [{"quantity": "the barrier from the lowest earlier minimum on the surface to the saddle, in eV", "methods_and_checks": ["Plane-wave PAW DFT on slabs in the DFT code, with no zero-point terms. A learned potential proposed the structures, r²SCAN+rVV10 converged them, and any other method is a single point on those. This sort of step missed our check against measurements. Against a barrier that we estimated from the measured lifetime of SiH₃ on Si(001) and an assumed prefactor, with zero-point terms added and the lowest of our mechanisms, r²SCAN+rVV10 was 0.34 eV too low (36% of its size). On the same structures the error was 0.34 eV (37%) in HSE06-D3(BJ), 0.53 eV (56%) in rev-vdW-DF2, 0.40 eV (43%) in RPBE. RPBE has no dispersion term, so can put a state that dispersion binds, as it does a large adsorbed molecule, far too high. The methods' agreement is therefore also counted without it."], "members": [{"member": "strained by −3.0% in its plane", "note": "Its own record lists a doubt. The program warned of one of its states in HSE06-D3(BJ).", "r²SCAN+rVV10": 1.33, "HSE06-D3(BJ)": 1.6, "rev-vdW-DF2": 1.16, "RPBE": 1.19}, {"member": "strained by −1.5% in its plane", "note": "Its value was withheld."}, {"member": "none", "note": "Its own record lists a doubt. In one of its states a bare dimer is flat, and the methods disagree on what that costs.", "r²SCAN+rVV10": 1.21, "HSE06-D3(BJ)": 1.38, "rev-vdW-DF2": 1.36, "RPBE": 1.4}, {"member": "strained by +1.5% in its plane", "note": "Its own record lists a doubt. In one of its states a bare dimer is flat, and the methods disagree on what that costs.", "r²SCAN+rVV10": 1.22, "HSE06-D3(BJ)": 1.4, "rev-vdW-DF2": 1.36, "RPBE": 1.41}], "agreement": {"margin": 0.03, "all methods but RPBE": {"on_each_member's_sign": {"agree": 3, "disagree": 0}, "on_each_pair's_order": {"agree": 0, "disagree": 2, "too_close_to_tell": 1}}, "all methods": {"on_each_member's_sign": {"agree": 3, "disagree": 0}, "on_each_pair's_order": {"agree": 0, "disagree": 2, "too_close_to_tell": 1}}, "HSE06-D3(BJ) against r²SCAN+rVV10": {"on_each_member's_sign": {"agree": 3, "disagree": 0}, "on_each_pair's_order": {"agree": 2, "disagree": 0, "too_close_to_tell": 1}, "mean_difference": 0.207, "mean_absolute_difference_as_percent_of_the_mean_size": 16.5, "mean_absolute_difference_in_changes_between_members_as_percent_of_their_mean_size": 83.3}, "rev-vdW-DF2 against r²SCAN+rVV10": {"on_each_member's_sign": {"agree": 3, "disagree": 0}, "on_each_pair's_order": {"agree": 0, "disagree": 2, "too_close_to_tell": 1}, "mean_difference": 0.04, "mean_absolute_difference_as_percent_of_the_mean_size": 12.2, "mean_absolute_difference_in_changes_between_members_as_percent_of_their_mean_size": 266.7}, "RPBE against r²SCAN+rVV10": {"on_each_member's_sign": {"agree": 3, "disagree": 0}, "on_each_pair's_order": {"agree": 0, "disagree": 2, "too_close_to_tell": 1}, "mean_difference": 0.08, "mean_absolute_difference_as_percent_of_the_mean_size": 13.8, "mean_absolute_difference_in_changes_between_members_as_percent_of_their_mean_size": 275.0}}}, {"quantity": "the largest rise on the whole way from the reactants to the products, any desorption included, in eV", "methods_and_checks": ["Plane-wave PAW DFT on slabs in the DFT code, with no zero-point terms. A learned potential proposed the structures, r²SCAN+rVV10 converged them, and any other method is a single point on those. This sort of step missed our check against measurements. Against a barrier that we estimated from the measured lifetime of SiH₃ on Si(001) and an assumed prefactor, with zero-point terms added and the lowest of our mechanisms, r²SCAN+rVV10 was 0.34 eV too low (36% of its size). On the same structures the error was 0.34 eV (37%) in HSE06-D3(BJ), 0.53 eV (56%) in rev-vdW-DF2, 0.40 eV (43%) in RPBE. RPBE has no dispersion term, so can put a state that dispersion binds, as it does a large adsorbed molecule, far too high. The methods' agreement is therefore also counted without it."], "members": [{"member": "strained by −3.0% in its plane", "note": "Its own record lists a doubt. The program warned of one of its states in HSE06-D3(BJ).", "r²SCAN+rVV10": 1.33, "HSE06-D3(BJ)": 1.6, "rev-vdW-DF2": 1.16, "RPBE": 1.19}, {"member": "strained by −1.5% in its plane", "note": "Its value was withheld."}, {"member": "none", "note": "Its own record lists a doubt. In one of its states a bare dimer is flat, and the methods disagree on what that costs.", "r²SCAN+rVV10": 1.21, "HSE06-D3(BJ)": 1.38, "rev-vdW-DF2": 1.36, "RPBE": 1.4}, {"member": "strained by +1.5% in its plane", "note": "Its own record lists a doubt. In one of its states a bare dimer is flat, and the methods disagree on what that costs.", "r²SCAN+rVV10": 1.22, "HSE06-D3(BJ)": 1.4, "rev-vdW-DF2": 1.36, "RPBE": 1.41}], "agreement": {"margin": 0.03, "all methods but RPBE": {"on_each_member's_sign": {"agree": 3, "disagree": 0}, "on_each_pair's_order": {"agree": 0, "disagree": 2, "too_close_to_tell": 1}}, "all methods": {"on_each_member's_sign": {"agree": 3, "disagree": 0}, "on_each_pair's_order": {"agree": 0, "disagree": 2, "too_close_to_tell": 1}}, "HSE06-D3(BJ) against r²SCAN+rVV10": {"on_each_member's_sign": {"agree": 3, "disagree": 0}, "on_each_pair's_order": {"agree": 2, "disagree": 0, "too_close_to_tell": 1}, "mean_difference": 0.207, "mean_absolute_difference_as_percent_of_the_mean_size": 16.5, "mean_absolute_difference_in_changes_between_members_as_percent_of_their_mean_size": 83.3}, "rev-vdW-DF2 against r²SCAN+rVV10": {"on_each_member's_sign": {"agree": 3, "disagree": 0}, "on_each_pair's_order": {"agree": 0, "disagree": 2, "too_close_to_tell": 1}, "mean_difference": 0.04, "mean_absolute_difference_as_percent_of_the_mean_size": 12.2, "mean_absolute_difference_in_changes_between_members_as_percent_of_their_mean_size": 266.7}, "RPBE against r²SCAN+rVV10": {"on_each_member's_sign": {"agree": 3, "disagree": 0}, "on_each_pair's_order": {"agree": 0, "disagree": 2, "too_close_to_tell": 1}, "mean_difference": 0.08, "mean_absolute_difference_as_percent_of_the_mean_size": 13.8, "mean_absolute_difference_in_changes_between_members_as_percent_of_their_mean_size": 275.0}}}, {"quantity": "the reaction energy, in eV", "methods_and_checks": ["Plane-wave PAW DFT on slabs in the DFT code, with no zero-point terms. A learned potential proposed the structures, r²SCAN+rVV10 converged them, and any other method is a single point on those. This sort of step missed our check against measurements. Against a barrier that we estimated from the measured lifetime of SiH₃ on Si(001) and an assumed prefactor, with zero-point terms added and the lowest of our mechanisms, r²SCAN+rVV10 was 0.34 eV too low (36% of its size). On the same structures the error was 0.34 eV (37%) in HSE06-D3(BJ), 0.53 eV (56%) in rev-vdW-DF2, 0.40 eV (43%) in RPBE. RPBE has no dispersion term, so can put a state that dispersion binds, as it does a large adsorbed molecule, far too high. The methods' agreement is therefore also counted without it."], "members": [{"member": "strained by −3.0% in its plane", "note": "Its own record lists a doubt.", "r²SCAN+rVV10": -0.09, "HSE06-D3(BJ)": 0.01, "rev-vdW-DF2": 0.04, "RPBE": 0.08}, {"member": "strained by −1.5% in its plane", "note": "Its own record lists a doubt.", "r²SCAN+rVV10": -0.03, "HSE06-D3(BJ)": 0.07, "rev-vdW-DF2": 0.09, "RPBE": 0.15}, {"member": "none", "note": "Its own record lists a doubt. In one of its states a bare dimer is flat, and the methods disagree on what that costs.", "r²SCAN+rVV10": 0.0, "HSE06-D3(BJ)": 0.02, "rev-vdW-DF2": 0.04, "RPBE": 0.18}, {"member": "strained by +1.5% in its plane", "note": "Its own record lists a doubt. In one of its states a bare dimer is flat, and the methods disagree on what that costs.", "r²SCAN+rVV10": -0.02, "HSE06-D3(BJ)": 0.01, "rev-vdW-DF2": 0.04, "RPBE": 0.18}], "agreement": {"margin": 0.03, "all methods but RPBE": {"on_each_member's_sign": {"agree": 0, "disagree": 1, "too_close_to_tell": 3}, "on_each_pair's_order": {"agree": 1, "disagree": 0, "too_close_to_tell": 5}}, "all methods": {"on_each_member's_sign": {"agree": 0, "disagree": 1, "too_close_to_tell": 3}, "on_each_pair's_order": {"agree": 1, "disagree": 0, "too_close_to_tell": 5}}, "HSE06-D3(BJ) against r²SCAN+rVV10": {"on_each_member's_sign": {"agree": 0, "disagree": 0, "too_close_to_tell": 4}, "on_each_pair's_order": {"agree": 1, "disagree": 0, "too_close_to_tell": 5}, "mean_difference": 0.0625, "mean_absolute_difference_as_percent_of_the_mean_size": 178.6, "mean_absolute_difference_in_changes_between_members_as_percent_of_their_mean_size": 110.7}, "rev-vdW-DF2 against r²SCAN+rVV10": {"on_each_member's_sign": {"agree": 0, "disagree": 1, "too_close_to_tell": 3}, "on_each_pair's_order": {"agree": 1, "disagree": 0, "too_close_to_tell": 5}, "mean_difference": 0.0875, "mean_absolute_difference_as_percent_of_the_mean_size": 250.0, "mean_absolute_difference_in_changes_between_members_as_percent_of_their_mean_size": 117.9}, "RPBE against r²SCAN+rVV10": {"on_each_member's_sign": {"agree": 0, "disagree": 1, "too_close_to_tell": 3}, "on_each_pair's_order": {"agree": 3, "disagree": 0, "too_close_to_tell": 3}, "mean_difference": 0.182, "mean_absolute_difference_as_percent_of_the_mean_size": 521.4, "mean_absolute_difference_in_changes_between_members_as_percent_of_their_mean_size": 32.1}}}]}